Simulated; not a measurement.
{"formula": "CaRh2Zn2", "space_group": "P4/mbm", "property": "relaxed structure and formation energy", "method": {"name": "r²SCAN", "program": "dft", "known_error": "On alloys and other crystals with few anions or none in our tests, it missed measured formation enthalpies by 0.05 eV per atom and volumes by 1.5% on average. Its competing phases and elements may have used any of our builds. Put on one zero, their energies agreed within 0.13 meV per atom in nine of ten, but about one magnetic run in fifty ended in another state."}, "notes": ["A learned potential took the relaxation's first steps, and DFT finished it. No distortion of lower symmetry was looked for, except any that an order of spins or orbitals brings, so the crystal may be unstable against one.", "The hull is built from a list of measured and predicted phases of these elements, in the same method. Most of those were relaxed by a learned potential and then loosely by DFT, which in a few left the potential's cell as it was.", "In our tests the cohesive energies of 22 transition metals missed by 0.4 eV per atom on average, and a compound carries its elements' errors in proportion.", "The states at the Fermi level are averaged over about 0.1 eV.", "The formation energy is relative to fcc Ca, fcc Rh and hcp Zn.", "Our list of phases has no other structure of this formula, so none was compared."], "structure": {"cell": {"a": 7.267, "c": 3.003}, "sites": [["Ca", "2a", 0, 0, 0], ["Rh", "4h", 0.1649, 0.6649, 0.5], ["Zn", "4g", 0.3723, 0.8723, 0]], "relaxed_in": "r²SCAN", "before_relaxation": {"source": "a calculated one from the Alexandria database", "space_group": "P4/mbm", "cell": {"a": 7.353, "c": 3.034}, "sites": [["Ca", "2a", 0, 0, 0], ["Rh", "4h", 0.1663, 0.6663, 0.5], ["Zn", "4g", 0.3729, 0.8729, 0]]}}, "values": {"formation_energy_eV_per_atom": -0.424, "energy_above_hull_meV_per_atom": 95, "cohesive_energy_eV_per_atom": 3.61, "band_gap_eV": 0.0, "states_at_fermi_level_per_eV_per_atom": 0.34, "unenhanced_sommerfeld_coefficient_mJ_per_K2_per_mol_of_atoms": 0.8, "density_g_per_cm3": 7.89, "volume_Å3_per_atom": 15.86, "magnetic_order": "none", "dimensions_of_bonding": 3, "is_polar": false, "nearest_neighbours_Å": {"Rh–Zn": 2.61, "Ca–Zn": 2.86}, "neighbours": {"Ca": "4 Zn at 2.86 Å, 2 Ca at 3.00 Å and 8 Rh at 3.10 Å", "Rh": "6 Zn (2 at 2.61 and 4 at 2.62 Å), 2 Rh at 3.00 Å and 4 Ca at 3.10 Å", "Zn": "6 Rh (2 at 2.61 and 4 at 2.62 Å), 3 Zn (1 at 2.62 and 2 at 3.00 Å) and 2 Ca at 2.86 Å"}, "lowest_mixture_of_other_formulas": [{"formula": "CaRh2Zn3", "space_group": "P6/mmm", "share_of_atoms": 0.8, "formation_energy_eV_per_atom": -0.538, "structure_is_by_analogy": true}, {"formula": "CaRh2", "space_group": "P6_3/mmc", "share_of_atoms": 0.2, "formation_energy_eV_per_atom": -0.448, "structure_is_by_analogy": true}], "energy_above_that_mixture_meV_per_atom": 95}, "notes_on_the_results": {"notes": ["No lower state came from starting with parallel spins."]}, "run_times": {"relaxation_and_ground_state": ["The learned potential PET-MAD, first guess at the structure, which DFT may not use (10 atoms): 13 s on 4 vCPUs (AMD EPYC).", "r²SCAN single point, 5 runs (10 atoms): from 7 s (192 k-points, light settings) to 13 s (550 k-points) on 4 vCPUs, summing to 52 s.", "r²SCAN relaxation (10 atoms, 252 k-points, 5 steps): 19 s on 4 vCPUs (AMD EPYC).", "r²SCAN relaxation (10 atoms, 550 k-points, 4 steps): 11 s on 16 vCPUs (AMD EPYC).", "r²SCAN single point with band energies (10 atoms, 288 k-points, bands at 158 k-points): 12 s on 16 vCPUs (AMD EPYC).", "Together these used 12 vCPU-minutes."]}}